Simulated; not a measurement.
{"formula": "Sr3BN3", "space_group": "P4/mmm", "property": "point defect", "of": {"defect": "La on Sr's site", "site": ["Sr", "1a", 0, 0, 0]}, "method": {"name": "r²SCAN supercell at one k-point, searched from several starting structures in PBEsol, corrected for its size, and set against HSE06's band edges", "program": "VASP 6.6.1, with our DFT code for the band edges and the permittivity, and pydefect 0.10.1 for the correction"}, "notes": ["Charges from +1 to −1 were calculated, in a supercell of 56 atoms whose images lie 10.8 Å apart. There, at one mean-value k-point, away from Γ, VASP relaxed eleven defect structures with PBEsol, and then, with r²SCAN, the best at each charge that the defect held. A relaxation stops, often at its first step in the second functional, once it is predicted to gain under 4 meV more in the first or 8 meV in the second, and that gain is counted. One that runs out of steps may have up to 50 meV left. The size correction (after Kumagai and Oba) uses a static permittivity of 17 to 21 by axis. Of two sites it is on the one that is lowest at a charge of +1, by 0.37 eV in PBEsol. Its other charges were started only there, and on another site its levels may differ.", "Only the nearest neighbours are listed, so longer bonds may be left out."], "caution": "Some of these results are doubtful; see the notes after them.", "values": {"host_band_gap_eV": 1.33, "stable_charges": [1, 0], "further_charges_may_be_stable": true, "transition_levels": [{"charges": "+1/0", "above_valence_band_eV": null, "below_conduction_band_eV": null}], "formation_energy_with_fermi_level_at_valence_band_top_eV": {"+1": -0.98, "0": null}, "formation_energy_with_fermi_level_in_mid_gap_eV": -0.32, "growth_for_these_energies": {"favours_the_defect": "most", "chemical_potentials_from_elements_at_0_K_eV": {"La": -1.33, "Sr": -0.16}, "in_equilibrium_with": ["solid Sr₂N from the Materials Project", "solid Sr₃B₂N₄ from OQMD", "solid LaN from our own calculations"]}}, "structure": {"cell": {"a": 3.825, "c": 8.395}, "sites": [["Sr", "1a", 0, 0, 0], ["Sr", "2h", 0.5, 0.5, 0.2858], ["B", "1b", 0, 0, 0.5], ["N", "1c", 0.5, 0.5, 0], ["N", "2g", 0, 0, 0.3392]], "relaxed_in": "r²SCAN", "starting_structure": "a calculated one from the Open Quantum Materials Database"}, "ground_state": {"method": "r²SCAN", "program": "our DFT code", "energy_above_hull_meV_per_atom": 0, "magnetic_order": "none"}, "notes_on_the_results": {"notes": ["Aligned by the mean electrostatic potential, HSE06's valence-band top lies 0.42 eV below r²SCAN's, and its conduction-band bottom 0.02 eV above r²SCAN's, whose gap is 0.89 eV with the supercell's settings. Unless it is said below, a deep level stays put while those edges move, so its depth changes by that edge's shift.", "The level (+1/0) isn't settled: at a charge of 0, not every starting structure settled in the search for a distortion that traps its electron. It isn't known whether the defect can turn negative.", "At a charge of +1, it has 6 N at 2.58 to 2.82 Å, where Sr had 6 N at 2.70 to 2.85 Å.", "Where La has a partly filled d or f shell, its levels are less sure, since r²SCAN misplaces such a shell. At a charge of −1 the extra electrons spread widely from each of the search's usual starting structures that settled in PBEsol, whose conduction band lies too low. So four distorted starting structures were relaxed again at a k-point where that band lies 0.32 eV higher. None gave a settled structure with those electrons localised in the gap. A DX centre isn't ruled out.", "These further numbers aren't settled. With a calculated band mass of 0.33 free-electron masses, a hydrogen-like model would bind the electron at a charge of 0 by roughly 0.012 eV.", "These numbers aren't settled, and are only for information. With the Fermi level at the valence-band top, the formation energy came out at 0.33 eV or less at a charge of 0. A bound isn't a run's energy, but that of the next charge with a weakly bound carrier added.", "N₂ is taken as no richer than at 1000 K and 1 bar, and all else is at 0 K. With the Fermi level less than 0.98 eV above the valence-band top its energy is below zero, so it would form until it had pushed the Fermi level back.", "The remaining notes are on the crystal's structure and ground state.", "At its size, the gap in r²SCAN is typically 20 to 40% too narrow, by our tests, and can be under half the real one."], "on_the_method": {"known_error": "Twenty donors' levels were 0.15 eV from measured ones on average, but the seven deeper than 0.1 eV were 0.4 off and the worst 1.4; formation energies were 0.5 eV off for Schottky and Frenkel pairs, nearly all in halides, and a like calculation of neutral oxygen vacancies was 0.8 eV off."}}, "run_times": {"this_property": ["Our DFT code, r²SCAN single point (7 atoms, 72 k-points): 6 s on 4 vCPUs (Intel Xeon).", "Our DFT code, HSE06 single point (7 atoms, 128 k-points): 18 s on 16 vCPUs (Intel Xeon).", "Our DFT code, r²SCAN single point with band energies (7 atoms, 144 k-points, bands at 4 k-points): 8 s on 4 vCPUs (Intel Xeon).", "Our DFT code, r²SCAN DFPT Γ-point phonons, permittivity and Born charges with their ground state (7 atoms, 192 k-points, 605-point k-mesh for the density and further k-points of its own for the field's response): 23 s on 16 vCPUs (AMD EPYC).", "pydefect, finite-size charge corrections, 16 runs: 2 to 4 s each on 4 vCPUs, summing to 38 s.", "Its runs, timed or not, include those on the perfect crystal, and any on an element, but not those behind its hull of competing phases."]}}